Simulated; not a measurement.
{"formula": "IrHCl4", "space_group": "C2/c", "property": "Bader charges", "method": {"name": "r²SCAN+rVV10, with Bader's analysis of the density", "program": "our DFT code", "known_error": "In our tests on over 100 crystals, our DFT code's and VASP's mean charges of an element differed by 0.01 e in the median, and by about 0.3 e at most, in perchlorates, where our DFT code's match a calculation with all the electrons."}, "notes": ["A Bader charge is not an oxidation state: in a salt it's usually smaller, and in an alloy it also counts how the atoms share the space.", "Our own script averages the atoms' charges, and gives any maximum of the density on a bond between two like atoms of a non-metal or metalloid to those atoms.", "The values leave out spin–orbit coupling.", "The remaining notes are on the crystal's structure and ground state.", "In our tests on compounds of Rh, Ir, Pd, Pt or Au with oxygen or a halogen, the gap in r²SCAN+rVV10 was typically 30 to 50% narrower than HSE06's, which may itself be too wide."], "values": {"mean_charges_e": {"Ir": 1.04, "H": 0.42, "Cl": -0.36}, "mean_basin_volumes_Å3": {"Ir": 14.9, "H": 2.7, "Cl": 26.2}}, "structure": {"cell": {"a": 5.486, "b": 16.433, "c": 6.117, "beta": 95.79}, "sites": [["Ir", "4e", 0, 0.0521, 0.25], ["H", "4e", 0, 0.6487, 0.25], ["Cl", "8f", 0.2327, 0.049, 0.5947], ["Cl", "8f", 0.2443, 0.1539, 0.1132]], "relaxed_in": "r²SCAN+rVV10", "starting_structure": "a calculated one from the Alexandria database"}, "ground_state": {"method": "r²SCAN+rVV10", "program": "our DFT code", "energy_above_hull_meV_per_atom": 54, "magnetic_order": "none"}, "notes_on_the_results": {"notes": ["The basins leave out 11% of the cell, where the density is under 0.001 electrons per bohr³."]}, "run_times": {"this_property": ["Our DFT code, r²SCAN+rVV10 single point with Bader charges (12 atoms, 144 k-points): 11 s on 16 vCPUs (Intel Xeon)."]}}